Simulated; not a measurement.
{"formula": "Ca2Pt5Au5", "space_group": "Pmmm", "property": "plasma frequency and Fermi velocity", "method": {"name": "r²SCAN", "program": "The DFT code and BoltzTraP2 26.3.1", "known_error": "In our tests on 28 metals, its plasma frequencies missed the measured ones by 13% in the median and were mostly too high, most of all in the magnets Fe and FeSn, at 1.7 and 2.6 times the measured."}, "notes": ["BoltzTraP2 interpolated the bands from 2700 irreducible k-points. The sums over the Fermi surface are at 300 K, without spin–orbit coupling. The plasma frequency is Drude's, unscreened. All electrons are taken to have one mean free path λ, which isn't calculated. Correlations that make electrons heavier are left out."], "values": {"plasma_frequency_eV": 4.29, "rms_fermi_velocity_1e5_m_per_s": 6.21, "resistivity_times_mean_free_path_1e-16_ohm_m2": 17.7, "lowest_plasma_frequency_eV": 3.65, "highest_plasma_frequency_eV": 5.01, "resistivity_times_mean_free_path_along_best_axis_1e-16_ohm_m2": 14.5, "resistivity_times_mean_free_path_along_worst_axis_1e-16_ohm_m2": 21.9}, "structure": {"cell": {"a": 4.535, "b": 5.423, "c": 9.431}, "sites": [["Ca", "1a", 0, 0, 0], ["Ca", "1g", 0, 0.5, 0.5], ["Pt", "1d", 0.5, 0, 0.5], ["Pt", "4v", 0.5, 0.2512, 0.2544], ["Au", "1f", 0.5, 0.5, 0], ["Au", "2q", 0, 0, 0.3319], ["Au", "2r", 0, 0.5, 0.1752]], "relaxed_in": "r²SCAN", "starting_structure": "a calculated one from the Alexandria database"}, "ground_state": {"method": "r²SCAN", "program": "dft", "energy_above_hull_meV_per_atom": 25, "magnetic_order": "none"}, "notes_on_the_results": {"notes": ["The plasma frequency is 5.01 eV along a, 4.10 along b and 3.65 along c, with a root mean square of 4.29. On their own k-mesh, these sums have 0.35 states per eV and atom at the Fermi level.", "The resistivity times λ is 14.5 × 10⁻¹⁶ Ω m² along a, 18.2 along b and 21.9 along c, with a harmonic mean of 17.7."]}, "run_times": {"this_property": ["r²SCAN single point with band energies, 13 runs (12 atoms, 180 k-points): from 16 s (bands at 69 k-points) to 62 s (bands at 675 k-points) on 16 vCPUs, summing to 6.5 min.", "BoltzTraP2, band interpolation and Boltzmann transport, 5 runs (12 atoms, 8 bands): from 5 s (69 irreducible k-points) to 44 s (2,700 irreducible k-points) on 4 vCPUs (Intel Xeon), summing to 70 s.", "Together these used 1.8 vCPU-hours."]}}